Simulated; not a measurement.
{"material": "amorphous SiO₂/largely crystalline HfO₂ with an oxide layer of Tb", "family": "dipole layers between amorphous silica and largely crystalline hafnia", "design": {"dopant": "Tb", "codopant": null, "share": 50}, "added_cations_1e14_per_cm2": {"Tb": 7.26}, "method": "Learned potentials made this structure. NEP89 quenched the two films, and PET-MAD relaxed them, and then, with every mass set to 25 u, melted the middle of the stack at 5000 K, held it at 3200 K for 4.5 ps, cooled it to 1400 K in 9 ps and then to 100 K, and relaxed it. r²SCAN in our DFT code at 500 eV (PAW, Γ point, dipole correction) then relaxed it for up to 12 steps, towards 0.12 eV/Å. Atoms tagged 0 stayed where the potentials put them, and those tagged 2 moved as one body. The undoped stacks' and crystalline oxides' values were calculated beforehand in our DFT code, with the same PAW files. A threshold shift is the vacuum step of a blank, which is the same stack with a layer of HfO₂, less this stack's. The learned potential is poor for open 4f shells, so it melted Y in place of Tb, and only the DFT relaxation tells the two apart. There Tb is trivalent, with its 4f electrons held in the core, so their levels are left out of the gap.", "check_against_measurements": "This method missed its check: for six elements, differences between mean shifts were 0.32 V off, where 0.25 was allowed and predicting no change gives 0.44. That supports a large change's direction, and not its size. The other quantities are unchecked. No measured shift was compared for Tb.", "limits": "There is no silicon channel, gate metal or fixed charge, and the layer was put at the interface by hand. The potentials have no explicit long-range electrostatics. PET-MAD's energies favour large dipoles more than r²SCAN's do, so it probably exaggerates differences between layers. The slab's free faces can set its gap. The melt's height is fixed by an assumed volume for each oxide, which the added thickness mostly repeats.", "note": "This is one small glass. Its step scatters from glass to glass by 0.6 to 1.2 V, depending on the layer, so only the mean of many is a prediction. A state's shares are as our DFT code divides it among the atoms, and another division would give other shares.", "caution": "Some of these results are doubtful; see the notes after them.", "zero_of_the_shifts": "The blank only adds HfO₂ to HfO₂, which should shift nothing, yet its vacuum step lies 0.26 ± 0.05 V from that of the stack with no layer, for an unknown cause. So the zero of these shifts is unsure by about that much, and those from the blank were mostly more negative than the measured ones.", "threshold_shift_of_all_cells_V": {"mean": -0.387, "standard_error": 0.08, "cells": 128, "mean_from_the_stack_with_no_layer": -0.123}, "r2SCAN": {"vacuum_step_hafnia_less_silica_eV": -0.059, "slab_gap_eV": 3.917, "highest_filled_state_shares": {"O": 0.95, "Si": 0.0, "Hf": 0.05, "Tb": 0.0}, "lowest_empty_state_shares": {"O": 0.67, "Si": 0.14, "Hf": 0.01, "Tb": 0.18}, "threshold_shift_V": -1.364, "largest_force_left_eV_per_angstrom": 0.097, "dopants": {"Tb": {"effective_coordination_number": 5.35, "oxygen_bond_angstrom": 2.267, "share_of_its_oxygens_on_Si": 0.44, "share_of_its_oxygens_on_Hf": 0.59}}, "Si_O_Si_bridges": 43, "oxygens_on_one_Si": 10, "O_O_bonds": 0}, "structure_from_the_learned_potentials": {"cell_angstrom": [10.5, 10.5, 29.0], "elements": "O O Si O O O O O O Si Si O Si Si Si O O O Si O O O Si O O O Si Si O O Si O O O Si O Si O O Si O O O O O Si O Si O Si Si O O Si Si Si O O O O O Si O O O O Si Si O O O O Hf Hf O Hf O O Hf O Hf O O Hf Hf O Hf O Hf O O O O O O Hf O O O O O Hf O Hf O O Hf Hf O O Hf O O O O O O O O O Hf O O O O Hf O O Hf Hf Hf O O Hf O Hf Hf O O O O O Hf O Tb Tb Tb Tb O O O Tb O O Tb Tb Tb O O O O O O O", "tags": "10000100011111010100010000011110100100011101110110011100100100010010101011121212111122212122221111112211112121212221212212112212111122222222112211111111111111111111", "positions_angstrom": [[5.258, 4.416, 10.099], [2.27, 1.735, 8.288], [4.449, 5.534, 6.09], [8.019, 7.15, 5.097], [8.524, 3.012, 6.322], [10.083, 5.642, 10.237], [5.318, 6.712, 5.349], [0.569, 9.319, 8.538], [6.514, 10.289, 7.588], [2.831, 0.758, 9.462], [2.492, 7.952, 11.707], [5.754, 8.661, 9.559], [7.151, 1.617, 14.974], [2.021, 0.349, 12.33], [6.81, 8.898, 8.405], [7.306, 2.212, 16.52], [5.598, 1.404, 5.725], [8.34, 9.008, 9.05], [6.651, 0.181, 5.99], [6.735, 7.722, 7.295], [9.37, 0.597, 7.741], [7.13, 5.171, 15.312], [8.494, 4.187, 7.435], [1.124, 5.967, 8.213], [9.398, 8.479, 6.788], [2.342, 7.92, 7.066], [1.857, 1.486, 6.7], [9.516, 3.959, 10.067], [4.209, 1.254, 10.129], [2.395, 6.711, 12.785], [7.398, 4.57, 13.875], [7.057, 4.287, 8.135], [1.07, 1.12, 13.398], [2.818, 5.676, 5.996], [5.484, 4.293, 8.48], [1.468, 4.38, 13.416], [4.62, 2.615, 6.222], [8.17, 0.663, 5.553], [8.886, 5.684, 7.018], [5.599, 8.698, 11.174], [1.843, 9.195, 12.57], [6.67, 7.706, 11.788], [1.88, 10.378, 6.468], [4.024, 8.268, 11.393], [10.345, 3.054, 11.066], [1.124, 6.068, 9.836], [4.791, 5.529, 7.685], [2.412, 5.077, 12.339], [5.757, 10.243, 11.694], [1.972, 9.331, 7.701], [1.638, 6.504, 6.746], [8.024, 4.266, 10.55], [8.294, 0.567, 14.597], [5.28, 4.015, 11.68], [9.27, 1.555, 6.418], [6.573, 7.714, 5.676], [1.571, 7.543, 10.419], [0.367, 1.914, 6.141], [4.869, 4.063, 5.49], [5.572, 2.444, 11.936], [4.868, 2.918, 7.824], [9.285, 6.987, 6.136], [3.149, 9.836, 8.693], [6.37, 4.863, 12.597], [9.59, 3.572, 8.463], [6.321, 9.27, 5.203], [4.812, 1.051, 11.633], [9.541, 9.507, 8.044], [1.787, 0.566, 10.726], [3.066, 2.214, 5.903], [2.051, 5.071, 10.729], [0.346, 6.641, 5.745], [4.971, 4.43, 19.718], [8.284, 4.6, 19.79], [10.26, 8.126, 15.916], [3.174, 0.706, 22.365], [6.61, 0.485, 20.192], [8.424, 9.797, 21.887], [4.894, 9.586, 19.677], [6.673, 7.392, 23.9], [10.219, 1.403, 18.439], [1.091, 2.909, 18.633], [6.653, 5.728, 20.259], [6.69, 1.8, 18.546], [10.174, 5.953, 22.376], [3.17, 4.579, 23.85], [8.427, 3.288, 23.473], [8.581, 8.198, 17.951], [4.925, 8.54, 23.471], [10.358, 5.532, 16.326], [1.425, 7.069, 22.084], [4.922, 1.824, 22.08], [4.924, 7.071, 22.082], [3.172, 9.83, 23.833], [1.468, 8.149, 17.997], [8.401, 9.392, 19.728], [3.185, 8.399, 19.937], [1.619, 0.399, 18.364], [2.611, 9.978, 15.401], [10.153, 0.457, 20.198], [10.172, 7.391, 23.899], [3.174, 5.952, 22.377], [3.324, 0.505, 20.223], [1.532, 4.473, 19.833], [6.608, 8.764, 16.097], [10.174, 5.367, 20.203], [6.673, 5.956, 22.374], [3.183, 1.837, 18.596], [10.178, 2.139, 23.893], [10.36, 0.582, 16.579], [8.424, 8.543, 23.471], [8.83, 2.968, 18.54], [8.429, 4.548, 21.894], [1.428, 1.823, 22.075], [1.419, 9.795, 21.886], [10.192, 8.37, 19.843], [6.676, 9.835, 23.843], [4.561, 8.422, 17.825], [4.929, 9.796, 21.887], [10.179, 4.581, 23.851], [1.436, 9.416, 19.735], [3.174, 2.136, 23.9], [2.795, 6.54, 16.105], [1.597, 5.561, 18.179], [4.919, 4.545, 21.894], [4.923, 3.288, 23.475], [6.728, 3.243, 19.947], [6.674, 4.582, 23.845], [3.19, 6.972, 18.338], [10.242, 7.051, 17.708], [1.41, 1.162, 15.55], [3.177, 5.77, 20.207], [8.422, 7.072, 22.082], [10.176, 0.704, 22.367], [6.674, 2.142, 23.896], [1.424, 8.539, 23.471], [6.674, 0.706, 22.368], [3.176, 7.389, 23.902], [10.173, 9.833, 23.842], [8.425, 1.823, 22.08], [6.6, 8.456, 19.623], [3.211, 3.262, 20.009], [1.427, 3.288, 23.472], [1.424, 4.544, 21.891], [1.74, 4.519, 16.151], [8.093, 6.146, 11.468], [1.719, 8.022, 15.097], [8.642, 9.617, 16.164], [0.19, 2.954, 15.394], [8.327, 0.306, 18.236], [4.959, 2.936, 18.266], [6.543, 7.208, 17.709], [3.889, 4.44, 12.381], [8.324, 5.622, 18.041], [4.844, 9.983, 16.081], [10.168, 3.065, 13.227], [8.73, 4.093, 16.489], [4.956, 0.483, 18.088], [5.661, 1.068, 14.835], [2.669, 2.329, 16.528], [4.846, 5.744, 18.184], [8.831, 5.076, 13.239], [7.698, 2.955, 14.046], [3.55, 0.797, 12.634]]}, "structure_after_r2SCAN": {"cell_angstrom": [10.5, 10.5, 29.0], "elements": "O O Si O O O O O O Si Si O Si Si Si O O O Si O O O Si O O O Si Si O O Si O O O Si O Si O O Si O O O O O Si O Si O Si Si O O Si Si Si O O O O O Si O O O O Si Si O O O O Hf Hf O Hf O O Hf O Hf O O Hf Hf O Hf O Hf O O O O O O Hf O O O O O Hf O Hf O O Hf Hf O O Hf O O O O O O O O O Hf O O O O Hf O O Hf Hf Hf O O Hf O Hf Hf O O O O O Hf O Tb Tb Tb Tb O O O Tb O O Tb Tb Tb O O O O O O O", "tags": "10000100011111010100010000011110100100011101110110011100100100010010101011121212111122212122221111112211112121212221212212112212111122222222112211111111111111111111", "positions_angstrom": [[5.26, 4.438, 10.077], [2.27, 1.735, 8.288], [4.449, 5.534, 6.09], [8.019, 7.15, 5.097], [8.524, 3.012, 6.322], [10.152, 5.567, 10.239], [5.318, 6.712, 5.349], [0.569, 9.319, 8.538], [6.514, 10.289, 7.588], [2.861, 0.766, 9.45], [2.58, 7.822, 11.632], [5.749, 8.595, 9.526], [7.346, 1.697, 14.584], [2.131, 0.201, 12.268], [6.81, 8.898, 8.405], [7.524, 2.102, 16.158], [5.598, 1.404, 5.725], [8.34, 9.003, 9.044], [6.651, 0.181, 5.99], [6.735, 7.722, 7.295], [9.37, 0.597, 7.741], [7.125, 5.287, 15.273], [8.494, 4.187, 7.435], [1.124, 5.967, 8.213], [9.398, 8.479, 6.788], [2.342, 7.92, 7.066], [1.857, 1.486, 6.7], [9.516, 3.909, 10.082], [4.238, 1.287, 10.093], [2.43, 6.55, 12.658], [7.41, 4.804, 13.79], [7.057, 4.287, 8.135], [1.155, 0.907, 13.33], [2.818, 5.676, 5.996], [5.484, 4.293, 8.48], [1.468, 4.17, 13.244], [4.62, 2.615, 6.222], [8.17, 0.663, 5.553], [8.886, 5.684, 7.018], [5.651, 8.691, 11.146], [1.907, 9.062, 12.451], [6.744, 7.768, 11.794], [1.88, 10.378, 6.468], [4.11, 8.199, 11.406], [10.311, 2.92, 11.009], [1.178, 5.976, 9.815], [4.791, 5.529, 7.685], [2.425, 4.91, 12.227], [5.841, 10.255, 11.555], [1.972, 9.331, 7.701], [1.638, 6.504, 6.746], [8.041, 4.276, 10.56], [8.617, 0.86, 14.012], [5.335, 4.012, 11.647], [9.27, 1.555, 6.418], [6.573, 7.714, 5.676], [1.68, 7.446, 10.331], [0.367, 1.914, 6.141], [4.869, 4.063, 5.49], [5.672, 2.442, 11.865], [4.868, 2.918, 7.824], [9.285, 6.987, 6.136], [3.149, 9.836, 8.693], [6.35, 4.955, 12.528], [9.59, 3.572, 8.463], [6.321, 9.27, 5.203], [4.892, 1.056, 11.576], [9.541, 9.507, 8.044], [1.832, 0.531, 10.702], [3.066, 2.214, 5.903], [2.116, 4.923, 10.608], [0.346, 6.641, 5.745], [5.191, 4.258, 19.252], [8.514, 4.47, 19.34], [10.292, 8.055, 15.404], [3.388, 0.473, 21.871], [6.805, 0.254, 19.726], [8.638, 9.565, 21.392], [5.083, 9.337, 19.18], [6.887, 7.16, 23.405], [10.339, 1.274, 17.974], [1.341, 2.608, 18.315], [6.864, 5.532, 19.789], [6.839, 1.612, 18.109], [10.388, 5.721, 21.882], [3.384, 4.346, 23.356], [8.641, 3.056, 22.978], [8.644, 8.171, 17.366], [5.139, 8.308, 22.976], [10.64, 5.517, 15.868], [1.639, 6.837, 21.59], [5.136, 1.591, 21.585], [5.138, 6.839, 21.587], [3.386, 9.597, 23.339], [1.686, 7.949, 17.336], [8.515, 9.222, 19.212], [3.336, 8.192, 19.383], [1.875, 0.214, 17.629], [2.826, 9.791, 15.022], [10.43, 0.242, 19.666], [10.386, 7.159, 23.405], [3.388, 5.72, 21.882], [3.423, 0.256, 19.695], [1.762, 4.268, 19.362], [6.747, 8.625, 15.437], [10.416, 5.192, 19.737], [6.887, 5.723, 21.879], [3.393, 1.69, 18.172], [10.392, 1.906, 23.399], [10.411, 0.38, 16.176], [8.638, 8.31, 22.977], [9.134, 2.908, 18.088], [8.643, 4.315, 21.399], [1.642, 1.59, 21.58], [1.633, 9.562, 21.392], [10.381, 8.195, 19.167], [6.89, 9.602, 23.348], [4.767, 8.246, 17.298], [5.143, 9.563, 21.393], [10.393, 4.349, 23.356], [1.65, 9.262, 19.142], [3.388, 1.903, 23.405], [3.151, 6.311, 15.666], [1.917, 5.264, 17.681], [5.134, 4.313, 21.4], [5.137, 3.056, 22.98], [6.97, 3.068, 19.45], [6.888, 4.349, 23.35], [3.415, 6.72, 17.809], [10.296, 7.022, 17.239], [1.669, 0.882, 15.462], [3.408, 5.572, 19.726], [8.636, 6.84, 21.588], [10.39, 0.471, 21.872], [6.888, 1.909, 23.401], [1.638, 8.306, 22.976], [6.888, 0.474, 21.873], [3.39, 7.157, 23.408], [10.387, 9.6, 23.347], [8.639, 1.59, 21.585], [6.771, 8.238, 19.11], [3.454, 3.073, 19.599], [1.641, 3.055, 22.978], [1.638, 4.311, 21.397], [1.994, 4.334, 15.645], [8.193, 6.253, 11.364], [1.872, 7.822, 14.91], [8.741, 9.556, 15.575], [0.313, 2.781, 15.281], [8.453, 0.203, 17.8], [5.142, 2.766, 17.812], [6.71, 6.987, 16.995], [3.912, 4.31, 12.334], [8.633, 5.596, 17.642], [5.018, 9.861, 15.614], [10.12, 2.56, 13.161], [9.025, 4.042, 16.107], [5.178, 0.302, 17.646], [5.938, 0.998, 14.4], [2.952, 2.209, 16.124], [5.091, 5.564, 17.718], [8.786, 5.437, 13.216], [7.811, 3.189, 13.883], [3.647, 0.7, 12.568]]}, "notes_on_the_results": {"known_limit": "Where our DFT code holds a lanthanide's 4f shell in the core, it uses pslibrary's PAW files with an added f projector. That projector was set by agreement with VASP, so a repeat in VASP isn't wholly independent. "}, "run_times": ["melt and quench of 2 cells with the learned potential PET-MAD, 64 runs (164 atoms): 2,140 to 5,360 s each on 4 vCPUs (AMD EPYC, Intel Xeon).", "r²SCAN relaxation in our DFT code, 128 runs (164 atoms): 125 to 1,209 s each on 16 vCPUs (AMD EPYC, Intel Xeon).", "HSE06 single point in our DFT code, 4 runs (164 atoms): 485 to 1,834 s each on 16 vCPUs (AMD EPYC, Intel Xeon)."]}